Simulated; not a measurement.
{"formula": "VSbO5", "space_group": "C2/c", "property": "random alloy", "of": {"alloy": "(V1-xSbx)2O5", "x": 0.5}, "method": {"name": "r²SCAN on a special quasirandom cell of 112 atoms, at 0 K and without the entropy of mixing; the gap is HSE06's without spin–orbit coupling, self-consistent on one k-point, plus what a dense mesh adds in the end members, and with degenerate band edges averaged", "program": "The DFT code, and icet 4.0 for the arrangement", "known_error": "In our tests on 25 oxides of early transition metals to which it gave 2 to 4 eV, HSE06 missed the measured gap, mostly an edge of absorption, by 0.4 eV on average, and was usually too wide."}, "notes": ["The distances are means over each shared site's 6 nearest atoms.", "The formation energy is relative to bcc V, rhombohedral Sb and O₂ molecules.", "The V₂O₅ on the hull lies 12 meV per atom below a measured form, which is in space group Pmmn (COD 2020756).", "Coordinates of k are in the reciprocal axes of the conventional cell."], "caution": "Some of these results are doubtful; see the notes after them.", "values": {"band_gap_eV": 2.79, "band_gap_with_spin_orbit_eV": 2.79, "gap_type": null, "bowing_at_this_x_eV": null, "end_members_gaps_in_this_structure_eV": {"V2O5": 2.64, "Sb2O5": 2.34}, "mixing_energy_meV_per_atom": 10.7, "interaction_parameter_eV_per_shared_site": 0.149, "formation_energy_eV_per_atom": -1.911, "density_g_per_cm3": 5.51, "volume_Å3_per_atom": 10.89, "volume_above_vegards_law_percent": 0.3, "mean_nearest_neighbour_distances_Å": {"V–O": 1.92, "Sb–O": 1.98}}, "structure": {"cell": {"a": 12.372, "b": 4.741, "c": 5.339, "beta": 103.22}, "sites": [[{"V": 0.5, "Sb": 0.5}, "8f", 0.1396, 0.2546, 0.2735], ["O", "4e", 0, 0.0999, 0.25], ["O", "8f", 0.1058, 0.4308, 0.9681], ["O", "8f", 0.2023, 0.0765, 0.6279]], "relaxed_in": "r²SCAN", "starting_structure": "one between the relaxed V2O5 and Sb2O5, both begun in the structure of V2O5, which is a calculated one from the Materials Project"}, "ground_state": {"method": "r²SCAN", "program": "dft", "energy_above_hull_meV_per_atom": 70}, "notes_on_the_results": {"notes": ["The gap lies 0.3 eV above the line between the end members', and may be too wide by about as much, since so small a cell lacks the larger clusters that would narrow it.", "The valence top has only 21% of its weight at zone-boundary point k = (1, 0, −0.5) and the conduction bottom has only 13% of its weight at Γ, unlike an end member's, so the gap counts as neither direct nor indirect. It may be narrower in a larger cell.", "The bowing has no value, since a band edge is unlike the end members'. Taken as they stand, the gaps would give 1.25 eV.", "That figure is of the gap from zone-boundary point k = (1, 0, −0.5) to Γ, which is 3.76 eV in V2O5 and 2.45 in Sb2O5.", "Among measured and predicted phases the hull is of VSbO5 (C2/c), and lies 59 meV per atom below the end members in this structure, from which the mixing energy is taken.", "The structure is the supercell's average, in V2O5's symmetry, and the atoms lie up to 0.25 Å from its sites. A learned potential took the relaxation's first steps, and DFT finished it.", "The crystal lies 70 meV per atom above another structure of this formula, one from Alexandria in space group C2/c. That structure has a formation energy of −1.981 eV per atom and 14.4 Å³ per atom, and is listed with 14 atoms in its primitive cell. On its own mesh of k-points, that structure's gap is 2.4 eV in r²SCAN."]}, "run_times": {"this_property": ["The learned potential PET-OMat, first guess at the structure, which DFT may not use (14 atoms): 9 s on 4 vCPUs (AMD EPYC).", "r²SCAN single point, 2 runs (14 atoms): 13 s (280 k-points) and 14 s (64 k-points, spin-polarised) on 4 vCPUs (AMD EPYC).", "r²SCAN relaxation (14 atoms, 64 k-points, 7 steps): 11 s on 4 vCPUs (AMD EPYC).", "r²SCAN single point with band energies (14 atoms, 64 k-points, bands at 149 k-points): 7 s on 16 vCPUs (AMD EPYC).", "r²SCAN single point with band energies, 2 runs (14 atoms, 64 k-points): 7 s (bands at 20 k-points) and 8 s (bands at 27 k-points) on 4 vCPUs (AMD EPYC).", "The learned potential PET-MAD, first guess at the structure, which DFT may not use (14 atoms): 11 s on 4 vCPUs (AMD EPYC).", "r²SCAN single point, 5 runs (14 atoms): from 10 s (64 k-points) to 15 s (240 k-points) on 4 vCPUs (AMD EPYC), summing to 63 s.", "r²SCAN relaxation, 2 runs (7 steps): 8 s (14 atoms, 60 k-points) and 78 s (112 atoms, 2×2×2 k-mesh) on 16 vCPUs (AMD EPYC).", "r²SCAN relaxation, 2 runs (14 atoms): 10 s (48 k-points, 2 steps) and 19 s (60 k-points, 8 steps) on 4 vCPUs (AMD EPYC).", "r²SCAN single point with band energies, 2 runs: 8 s (14 atoms, 60 k-points, bands at 135 k-points) and 57 s (112 atoms, 1 k-point, bands at 6 k-points) on 16 vCPUs.", "r²SCAN single point with band energies, 3 runs (14 atoms): from 6 s (8 k-points, bands at 7 k-points) to 12 s (60 k-points, bands at 15 k-points) on 4 vCPUs (AMD EPYC), summing to 25 s.", "The learned potential PET-MAD, relaxations of the shaken end members, with the choice of their supercell (112 atoms): 45 s on 4 vCPUs (AMD EPYC).", "HSE06 single point with band energies, 4 runs (14 atoms, bands at 7 k-points): from 15 s (8 k-points) to 29 s (100 k-points) on 16 vCPUs (AMD EPYC), summing to 84 s.", "icet and the learned potential PET-MAD, search for a special quasirandom structure, and its relaxation to start DFT from (112 atoms): 1.9 min on 4 vCPUs (AMD EPYC).", "r²SCAN+SOC single point with band energies, 2 runs (14 atoms, 8 k-points, bands at 7 k-points): 13 to 15 s each on 4 vCPUs (AMD EPYC).", "HSE06 single point with unfolded bands (112 atoms, 1 k-point, bands at 5 k-points): 31 min on 16 vCPUs (AMD EPYC).", "Together these used 9.9 vCPU-hours.", "Its runs, timed or not, include those on its pure end members."]}}